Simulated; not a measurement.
{"formula": "ZnIn2Se2S2", "space_group": "C2", "property": "dielectric response", "method": {"name": "r²SCAN perturbation theory for the field, and r²SCAN+rVV10 finite displacements for the vibrations, at 0 K", "program": "dft", "known_error": "In our tests against measurements, in r²SCAN, electronic permittivities of main-group and closed-shell compounds were typically 4% too high (65 crystals), and static ones under 20 were 4% off (85, mostly measured at room temperature)."}, "notes": ["The indices and the reflectance, at normal incidence, hold well below the gap and above the vibrations, and the polarisability is by Clausius and Mossotti's relation. A single permittivity is a mean over directions, and the single index and the reflectance follow from the mean electronic permittivity. The principal indices are listed lowest first, and the birefringence is their spread.", "Tensors have x along a and y in the plane of a and b, and a Born tensor is that of the atom at its site's listed position, with a row for each direction of the field. An element's sites are numbered in the structure's order.", "The listed frequencies are harmonic, at Γ and transverse, with each degenerate set given once. Stability away from Γ wasn't calculated.", "The static permittivity is for a cell that keeps its shape, so it leaves out any part from a piezoelectric strain.", "The remaining notes are on the crystal's structure and ground state.", "The gap in r²SCAN+rVV10 is typically 20 to 30% too narrow, by our tests."], "structure": {"cell": {"a": 7.849, "b": 11.291, "c": 5.585, "beta": 134.44}, "sites": [["Zn", "2a", 0, 0, 0], ["In", "2a", 0, 0.503, 0], ["In", "2b", 0, 0.7586, 0.5], ["Se", "4c", 0.2104, 0.1372, 0.477], ["S", "4c", 0.2469, 0.3772, 0.9741]], "relaxed_in": "r²SCAN+rVV10", "starting_structure": "a calculated one from the Open Quantum Materials Database"}, "values": {"static_permittivity": 9.6, "electronic_permittivity": 6.24, "ionic_permittivity": 3.36, "refractive_index": 2.5, "principal_refractive_indices": [2.483, 2.483, 2.529], "birefringence": 0.046, "reflectance_below_the_gap": 0.183, "electronic_polarisability_Å3_per_formula_unit": 26.8, "static_permittivity_tensor": [[9.27, 0, 0.09], [0, 9.98, 0], [0.09, 0, 9.56]], "electronic_permittivity_tensor": [[6.4, 0, 0], [0, 6.17, 0], [0, 0, 6.16]], "born_charges_e": [{"site": "Zn", "mean": 2.03, "tensor": [[2.1, 0, 0.35], [0, 1.86, 0], [-0.45, 0, 2.14]]}, {"site": "In1", "mean": 2.81, "tensor": [[2.85, 0, -0.49], [0, 2.65, 0], [0.64, 0, 2.93]]}, {"site": "In2", "mean": 2.82, "tensor": [[2.62, 0, 0.2], [0, 3.31, 0], [-0.18, 0, 2.54]]}, {"site": "Se", "mean": -1.77, "tensor": [[-1.35, -0.71, 0.04], [-0.45, -1.76, 0.05], [0.06, 0.06, -2.2]]}, {"site": "S", "mean": -2.07, "tensor": [[-2.44, 0.05, -0.08], [0.08, -2.15, 0.58], [-0.06, 0.52, -1.61]]}], "infrared_active_frequencies_cm-1": [72, 78, 82, 88, 108, 110, 169, 186, 202, 205, 208, 218, 240, 241, 287, 302, 307, 316], "permittivity_that_each_adds": [0.08, 0.08, 0.07, 0.01, 0.08, 0.41, 0.03, 0.37, 0.03, 0.44, 0.32, 0.37, 0.05, 0.08, 0.46, 0.29, 0.16, 0.03], "other_optical_frequencies_cm-1": [], "highest_polar_longitudinal_frequency_cm-1": 333}, "ground_state": {"method": "r²SCAN+rVV10", "program": "dft", "energy_above_hull_meV_per_atom": 20, "magnetic_order": "none"}, "notes_on_the_results": {"notes": ["Of the 3.36 that the ions add to the mean permittivity, 0.46 comes from the vibration at 287 cm⁻¹ (kinetic energy 78% S and 15% In), 0.44 from that at 205 cm⁻¹ (52% Se and 46% In) and 0.41 from that at 110 cm⁻¹ (53% In and 42% Se). The polar vibrations' mean frequency, weighted by what each adds and taken over inverse squares, is 167 cm⁻¹. That leaves out those under 78 cm⁻¹, which together add only 0.08.", "The lowest optical vibration's kinetic energy is 50% In, 27% Se and 15% Zn, and the highest one's 92% S."]}, "run_times": {"this_property": ["r²SCAN+rVV10 finite-difference Γ-point phonons with their ground state (7 atoms, 90 k-points): 71 s on 16 vCPUs (AMD EPYC).", "r²SCAN DFPT permittivity and Born charges with their ground state (7 atoms, 90 k-points, 320-point k-mesh for the density and further k-points of its own for the field's response): 72 s on 16 vCPUs (AMD EPYC).", "Together these used 38 vCPU-minutes."]}}